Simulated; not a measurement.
{"compound": "Mo(iPr-guan)(NtBu)2Cl", "formula": "C17H38ClMoN5", "g_per_mol": 443.9, "ligands_with_charges_guessed_from_their_bond_lengths": {"iPr-guan": "CC(C)N=C(N(C)C)[N-]C(C)C, bound by 2 N in the start", "NtBu": "CC(C)(C)[N-2], bound by 1 N in the start", "Cl": "[Cl-], bound by 1 Cl in the start"}, "crystal": "This packing is hypothetical. The start is the measured structure of W(iPr-guan)(NtBu)2Cl (at 108 K, Rische et al., 2006, doi:10.1021/cm061999d; COD 4001600), with its W replaced by Mo. A real crystal of the compound, if there is one, may pack or join in another way, which would probably make it less volatile. As it's used here, it's in C2/c and is made of molecules, with 4 C17H38ClMoN5 in a primitive cell.", "method": "Plane-wave PAW DFT in VASP 6.6.1, at 520 eV, without spin–orbit coupling. rev-vdW-DF2 relaxed the crystal, with its cell and in its starting symmetry unless a mode at Γ proved clearly unstable, and the free molecule. r²SCAN-D4, r²SCAN+rVV10 and, in all but the dearest crystals, PBE0-D4 are single points on those structures. The compound is taken to stay this crystal and to evaporate whole: melting, other crystal forms, the loss of a ligand and decomposition weren't calculated, so a value doesn't show that it can be sublimed. Each molecule is in a cube that keeps it over 9 Å from its images, with a dipole correction. The crystal's k-mesh is 2×2×1 for its energies, in a primitive cell of 9.0×9.0×31.9 Å, and repeats over at least 10.5 Å for its relaxation. PBE0's exact exchange is cut off at 7 Å in both phases. No larger or smaller molecule was tried in the vapour. Its vibrations weren't calculated, so it has no vapour pressure, and the crystal's stability is untested.", "known_errors": ["In a check against measurements, rev-vdW-DF2 met our marks for enthalpies and temperatures, but missed our mark for changes between like compounds. They're mostly halides, carbonyls, cyclopentadienyls and β-diketonates, with no amide or alkoxide. Some vibrations, single points and gases' shapes were redone after its first scores.", "On 69 measured crystals the enthalpy's mean error was 13% in rev-vdW-DF2, 13% in r²SCAN-D4, 19% in r²SCAN+rVV10 and 11% in PBE0-D4, with biases of +8%, +3%, +17% and +3%. Part of that is the measurements', as two of one compound differ by 13% on average, in the 39 that have several. In rev-vdW-DF2 the change between 92 like pairs was off by 14 kJ/mol (81% of its mean size), with the right sign in 40 of the 53 changes of 10 kJ/mol or more.", "On 29, the kelvins at which a measured pressure is reached were off by 8%, 12%, 8% and 12%, in that order of methods, and the pressures by a mean 1.0, 1.6, 1.0 and 1.7 powers of ten. For the 16 metal-organics, hypothetical packings included, log10 of the calculated pressure over the measured one averaged +1.2, +1.9, +0.1 and +2.4, and 9 M(acac)3's entropies of sublimation were 12 to 20% too high, which r²SCAN+rVV10's high enthalpies offset.", "Hypothetical packings were off by 24% in 25 enthalpies and 15% in 6 temperatures, in rev-vdW-DF2. The worst temperature, ZrBr4's, was off by -44%.", "A second DFT program, our DFT code, repeated 44 early crystals' static energies on the same structures. It differed by a mean 1.5% in r²SCAN+rVV10, but was always lower in rev-vdW-DF2: by 4 to 7% for compounds with carbon, and by up to 18% for halides.", "In small crystals, 680 eV (six tested) or finer grids (five) moved the static energies by 0.6% at most. Another 3 Å on the least vacuum and the mesh's least repeat (eleven) moved them by up to 0.3%, or 2% in SbI3. A larger cell for the vibrations moved six crystals' entropies by up to 1.6%, and their lowest optical modes by up to 7%, but in 39 whose first cell had forces of over 0.04 eV/Å it moved the entropy by up to 6%, and in 17 of those a low mode by 10 to 58%. ", "For a random 30 early molecules of over 35 atoms, a longer search of the gas's shapes, from another seed, gained at most 0.6 kJ/mol (0.3% of the static energy). "], "spin": {"net_unpaired_electrons": "0", "about": "No other spin of the crystal's own molecule was calculated."}, "sublimation": [{"change": "Mo(iPr-guan)(NtBu)2Cl, crystal → Mo(iPr-guan)(NtBu)2Cl, gas", "static_energy_kJ_per_mol": {"rev-vdW-DF2": 133.3, "r²SCAN-D4": 118.0, "r²SCAN+rVV10": 136.9, "PBE0-D4": 112.5, "range": "24.4 kJ/mol, 19% of their mean size"}, "enthalpy_at_298_K_kJ_per_mol_guessed_as_2RT_less": {"rev-vdW-DF2": 128.3, "r²SCAN-D4": 113.1, "r²SCAN+rVV10": 131.9, "PBE0-D4": 107.6, "range": "24.3 kJ/mol, 20% of their mean size"}}], "parts_of_the_first_static_energy_kJ_per_mol": {"parting_the_rigid_molecules_in_rev-vdW-DF2": 141.9, "their_relaxing_in_the_gas_in_rev-vdW-DF2": -8.6, "the_D4_term_of_r²SCAN-D4": 78.1, "the_D4_term_of_PBE0-D4": 121.4}, "in_rev-vdW-DF2": {"mean_bonds_Å": {"relaxed_crystal": {"Mo–Cl": 2.4, "Mo–N": 1.959}, "gas": {"Mo–Cl": 2.384, "Mo–N": 1.965}}, "crystal": {"density_g_per_cm3": 1.287, "short_contacts_between_molecules_Å": {"Cl···H": 2.62, "H···H": 2.18, "C···H": 2.83}, "space_group": "C2/c", "hall_symbol": "-C 2yc", "cell_Å_and_degrees": [15.328, 9.479, 32.279, 90.0, 102.22, 90.0], "fractional_sites": "Mo 0.0765 0.5426 0.6209; Cl 0.9392 0.6723 0.6032; N 0.1246 0.6353 0.6670; N 0.0272 0.3827 0.6314; N 0.2264 0.5226 0.5336; N 0.0999 0.6087 0.5588; N 0.1931 0.4694 0.6019; C 0.3213 0.4907 0.5440; C 0.6852 0.0176 0.4886; C 0.1024 0.8685 0.5634; C 0.9990 0.7444 0.5026; C 0.1994 0.2172 0.5828; C 0.2540 0.3006 0.6583; C 0.1241 0.5703 0.7402; C 0.2508 0.7075 0.7210; C 0.0992 0.8210 0.7139; C 0.9887 0.2707 0.6940; C 0.0065 0.1275 0.6309; C 0.8775 0.2964 0.6247; C 0.0890 0.7400 0.5339; C 0.2431 0.3371 0.6115; C 0.1494 0.6821 0.7105; C 0.9764 0.2704 0.6456; C 0.1756 0.5326 0.5637; H 0.3504 0.5242 0.5765; H 0.3541 0.5504 0.5223; H 0.3356 0.3773 0.5406; H 0.6123 0.0233 0.4838; H 0.7022 0.9170 0.4750; H 0.7095 0.1043 0.4711; H 0.1682 0.8642 0.5853; H 0.0507 0.8721 0.5824; H 0.5990 0.4668 0.5449; H 0.9444 0.7402 0.5199; H 0.4911 0.1549 0.4803; H 0.4925 0.3430 0.4840; H 0.1975 0.2413 0.5492; H 0.1304 0.2016 0.5864; H 0.7370 0.6184 0.5909; H 0.2865 0.3880 0.6784; H 0.1889 0.2802 0.6665; H 0.7962 0.7059 0.6654; H 0.0519 0.5502 0.7317; H 0.1417 0.6059 0.7734; H 0.1592 0.4706 0.7373; H 0.2694 0.7883 0.6999; H 0.2868 0.6093 0.7172; H 0.2721 0.7433 0.7541; H 0.1186 0.9019 0.6931; H 0.1150 0.8599 0.7468; H 0.0266 0.8044 0.7043; H 0.0596 0.2592 0.7094; H 0.9638 0.3699 0.7049; H 0.4514 0.6825 0.7043; H 0.0772 0.1069 0.6451; H 0.9982 0.1255 0.5962; H 0.4665 0.5414 0.6404; H 0.8683 0.2940 0.5900; H 0.8560 0.4007 0.6339; H 0.3350 0.7144 0.6346; H 0.1424 0.7435 0.5156; H 0.3112 0.3524 0.6062"}, "gas": {"Mo(iPr-guan)(NtBu)2Cl": {"search": "The learned potential OrbMol-v2 relaxed 40 shaken starts, with any groups turned, and no other isomer tried. DFT relaxed the shape that it has in the crystal's start, and the potential's lowest. The second ended lower, by 1.0 kJ/mol.", "ligand_atoms_at_bonding_distance": "Mo has 1 Cl and 4 N", "dipole_D": 5.35, "structure_Å": "Mo 0.410 0.018 -0.091; Cl 1.927 0.153 -1.924; N 0.965 -1.449 0.689; N 1.066 1.418 0.733; N -3.488 -0.400 -0.951; N -1.168 -0.409 -1.612; N -1.632 0.125 0.484; C -4.363 -1.022 0.025; C -4.098 -0.016 -2.210; C -0.433 -2.580 -2.518; C -0.914 -0.625 -4.056; C -2.260 2.463 1.004; C -1.792 0.763 2.837; C 1.778 -1.435 2.994; C 1.192 -3.578 1.799; C 3.212 -2.246 1.077; C 3.342 2.073 1.185; C 1.457 2.862 2.665; C 1.663 3.732 0.301; C -1.290 -1.329 -2.750; C -2.339 0.993 1.431; C 1.783 -2.166 1.643; C 1.866 2.516 1.224; C -2.138 -0.233 -0.715; H -3.770 -1.405 0.864; H -4.890 -1.874 -0.443; H -5.127 -0.321 0.409; H -4.466 -0.888 -2.782; H -3.370 0.529 -2.823; H -4.958 0.649 -2.014; H -0.719 -3.079 -1.580; H 0.632 -2.313 -2.456; H -0.569 -3.290 -3.349; H 0.130 -0.283 -4.010; H -1.552 0.254 -4.234; H -1.025 -1.312 -4.909; H -2.692 2.599 -0.001; H -1.212 2.795 0.973; H -2.815 3.105 1.708; H -1.925 -0.288 3.137; H -0.717 0.992 2.872; H -2.311 1.404 3.567; H 0.754 -1.372 3.393; H 2.166 -0.413 2.876; H 2.407 -1.971 3.723; H 1.788 -4.169 2.513; H 1.184 -4.097 0.829; H 0.157 -3.520 2.170; H 3.206 -2.732 0.090; H 3.857 -2.826 1.755; H 3.633 -1.237 0.956; H 3.510 1.231 1.872; H 3.614 1.753 0.168; H 3.994 2.908 1.485; H 0.410 3.197 2.711; H 2.096 3.673 3.047; H 1.573 1.988 3.325; H 0.612 4.058 0.313; H 1.933 3.468 -0.732; H 2.293 4.574 0.630; H -2.341 -1.665 -2.816; H -3.405 0.710 1.435"}}}, "run_times": ["r²SCAN single point on a molecule, to choose its spin, in VASP (62 atoms): 82 s on 16 vCPUs (AMD EPYC).", "rev-vdW-DF2 relaxation of a crystal and its cell in VASP (248 atoms): 7,435 s on 32 vCPUs (Intel Xeon).", "single points on a crystal, up to r²SCAN+rVV10, in VASP (248 atoms): 1,799 s on 32 vCPUs (AMD EPYC).", "single points on a crystal, up to PBE0, in VASP (248 atoms): 7,171 s on 32 vCPUs (Intel Xeon).", "rev-vdW-DF2 single point on a molecule in its crystal's shape, in VASP (62 atoms): 248 s on 16 vCPUs (AMD EPYC).", "a search of a molecule's shapes, with the learned potential OrbMol-v2 (62 atoms): 317 s on 8 vCPUs (AMD EPYC).", "rev-vdW-DF2 relaxation of a molecule in VASP, 2 runs (62 atoms): 2,100 to 6,341 s each on 16 vCPUs (AMD EPYC).", "single points on a molecule, up to r²SCAN+rVV10, in VASP (62 atoms): 834 s on 16 vCPUs (AMD EPYC).", "single points on a molecule, up to PBE0, in VASP (62 atoms): 576 s on 16 vCPUs (AMD EPYC)."]}